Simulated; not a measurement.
{"formula": "CuBS2", "space_group": "P2_1", "property": "surface energy and band edges", "of": {"face": "(1 0 -1)", "termination": "Cu, with S at 0.43 Å beneath it as cut"}, "method": {"name": "r²SCAN on a slab, with HSE06 for the band edges that are marked so", "program": "dft", "known_error": "In our tests on ten faces, ionisation energies were on average 0.4 eV off in HSE06 and 0.8 in r²SCAN, and up to 1.1 and 1.7 too low (MgO), and seven faces' affinities 0.3 and 0.4 eV off on average, and up to 0.9 and 1.2; the surface energy is untested."}, "notes": ["The cut breaks 10.9 Cu–S (2.25 to 2.31 Å) and 5.5 Cu–B (2.58 Å) bonds per nm², for the two new faces together.", "The slab is bare and stoichiometric. A learned potential (PET-OMat) chose its cut and starting positions, from which r²SCAN relaxed it, with its middle held. A reconstruction may have been missed.", "The remaining notes are on the crystal's structure and ground state.", "r²SCAN puts Cu's and Ag's filled d levels too high, so such a compound's gap is typically 0.6 to 1.1 eV too narrow, and can close."], "caution": "Some of these results are doubtful; see the notes after them.", "structure": {"cell": {"a": 3.927, "b": 4.74, "c": 6.786, "beta": 91.99}, "sites": [["Cu", "2a", 0.2232, 0, 0.1465], ["B", "2a", 0.0788, 0.1446, 0.63], ["S", "2a", 0.1968, 0.3287, 0.3977], ["S", "2a", 0.2686, 0.2554, 0.8613]], "relaxed_in": "r²SCAN", "starting_structure": "a calculated one from the Alexandria database", "slab": {"atoms": 40, "thickness_A": 17.2, "surface_cell": {"a": 4.74, "b": 7.72, "gamma": 90.0}}}, "values": {"surface_energy_J_per_m2": 0.45, "ionisation_energy_eV": 5.46, "electron_affinity_eV": 4.26, "ionisation_energy_hse06_eV": 6.06, "electron_affinity_hse06_eV": 4.08, "gap_at_face_eV": 1.2, "tensile_surface_stress_averaged_over_directions_N_per_m": -0.7, "outer_atoms_move_out_from_slab_middle_A": {"Cu": -1.09}}, "ground_state": {"method": "r²SCAN", "program": "dft", "energy_above_hull_meV_per_atom": 68, "magnetic_order": "none"}, "notes_on_the_results": {"notes": ["Relaxing moves Cu atoms by up to 1.1 Å, so the values are of a face that has rearranged, and may no longer end as it was cut.", "Another cut of this face gives 0.39 J/m².", "The remaining notes are on the crystal's structure and ground state.", "The crystal lies 68 meV per atom above another structure of this formula, one from the Materials Project in space group I-42d."]}, "run_times": {"this_property": ["The learned potential PET-OMat, first guess at the structure, which DFT may not use (8 atoms): 9 s on 4 vCPUs (AMD EPYC).", "The learned potential PET-OMat, screening and relaxations of candidate slabs, 3 runs (at most 128 atoms): from 28 s (1 face) to 3.8 min (12 faces) on 16 vCPUs (AMD EPYC), summing to 5.5 min.", "r²SCAN relaxation in a fixed cell, 8 runs (cell with vacuum): from 14 s (24 atoms, 12 k-points, 6 steps) to 33 s (40 atoms, 12 k-points, 5 steps) on 16 vCPUs, summing to 2.8 min.", "r²SCAN single point, 12 runs: from 13 s (8 atoms, 120 k-points) to 68 s (24 atoms, 30 k-points, cell with vacuum) on 4 vCPUs (Intel Xeon), summing to 5.5 min.", "r²SCAN single point, 3 runs (40 atoms, 15 k-points, cell with vacuum): 13 to 25 s each on 16 vCPUs, summing to 51 s.", "r²SCAN single point with band energies, 4 runs (cell with vacuum): from 39 s (24 atoms, 30 k-points, bands at 33 k-points) to 98 s (40 atoms, 15 k-points, bands at 22 k-points) on 16 vCPUs (Intel Xeon), summing to 4.2 min.", "r²SCAN single point with band energies, 2 runs (8 atoms, bands at 1 k-point): 9 s (75 k-points) and 23 s (120 k-points) on 4 vCPUs (Intel Xeon).", "HSE06 single point with band energies (8 atoms, 120 k-points, bands at 3 k-points): 32 s on 16 vCPUs (Intel Xeon).", "HSE06 single point, 4 runs (cell with vacuum): from 21 s to 49 s (both of those: 24 atoms, 6 k-points) on 16 vCPUs, summing to 2.6 min.", "Together these used 4.8 vCPU-hours.", "These runs were for 4 cuts of its faces together."]}}